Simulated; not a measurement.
{"material": "Sr(001) on Ta₂C(0001) (anti-CdI₂ structure)", "family": "metal films on conducting carbides and nitrides", "design": {"metal": "Sr(001)", "substrate": "Ta2C(0001)"}, "interface": "Sr(001) on Ta₂C(0001) (anti-CdI₂ structure)", "metal_structure": "fcc", "model": "A clean film on a clean face, at 0 K. It is strained to a common cell with at least six of its atoms to a layer, and never to a smaller one or a multiple of that, even where the two lattices match, so it usually meets the face at many different sites. The work of adhesion is the work to part them, or twice the metal's surface energy if that is less. The contact angle follows from it by the Young–Dupré equation.", "method": "r²SCAN+rVV10 with PAW at 450 eV, in the DFT code. The learned potential PET-MAD searched for the face's reconstruction and the film's placing, and DFT relaxed the lowest that it found, with the ceramic's lower half held and the film's outer layers rigid. There is no dipole correction. Each material's crystal and surface energy, and an insulator's band edges, were calculated once beforehand, and aren't among this design's timed runs.", "check_against_measurements": {"summary": "The work of adhesion was compared with published wetting, mostly read at second hand (Samsonov 1980, Xiao 1996, Nicholas 1998, Frage 2002, and others). Nearly all is of liquid drops, whose works were divided by 0.78, the median ratio of the liquids' measured tensions to the calculated surface energies. Only six pairs on these crystals were scored, too few for a verdict. Changes between Ag, Cu, Co and Ni on TiN were 0.89 J/m² off, against 1.68 for predicting none. The one change of substrate was 2.7 J/m² off, against a single doubtful angle for Co on ZrN, so the least change is supported only for a change of metal. On TiN and TiC, Ag, Cu, Co and Sn came out 0.5 to 1.2 J/m² too high. Pairs that reacted in the laboratory or were disputed were left out, though some are allowed here, such as Co on TiC. The angle was not scored, and the height is unchecked. Those six are all on the rock salt structure. Two that were found later, Cu on Mo₂C and Ag on Ti₂SnC, were missed by 0.1 and 0.2 J/m². The second was calculated to wet fully, so its value is just twice silver's surface energy. The other structures are unchecked, as are films of Sb, Bi and compounds.", "properties": {"work of adhesion": {"bar": "missed, with an error in a change of 1.30 J/m² where at most 0.45 was allowed, on 4 independent changes where 8 were needed", "least_change_taken_as_resolved": "1.5 J/m²"}}}, "work_of_adhesion_J_per_m2": 0.84, "work_to_part_J_per_m2": 1.82, "work_to_part_before_sides_relax_J_per_m2": 1.88, "work_to_part_by_PET_MAD_J_per_m2": 1.66, "given_back_as_sides_relax_J_per_m2": {"film": 0.03, "ceramic": 0.02}, "contact_angle_degrees": 0, "metal_surface_energy_J_per_m2": 0.42, "ceramic_surface_energy_mean_of_both_faces_J_per_m2": 3.41, "first_layer_above_highest_ceramic_atom_angstrom": 2.97, "first_layer_to_nearest_ceramic_atom": {"Sr–Ta": {"least_angstrom": 3.05, "mean_angstrom": 3.29, "film_atoms": 7, "film_atoms_near_the_least": 5, "near_means_within_angstrom": 0.35}, "Sr–C": {"least_angstrom": 4.28, "mean_angstrom": 4.44, "film_atoms": 7, "film_atoms_near_the_least": 7, "near_means_within_angstrom": 0.35}}, "in_the_top_angstrom_of_a_cell_of_the_bare_face": "1 Ta", "area_angstrom2": 133.4, "film_principal_strains": [0.0231, 0.0126], "angle_as_laid_between_film_shortest_in_plane_bond_and_face_shortest_repeat_degrees": 15.3, "k_mesh": [4, 1, 1], "crystals": ["Ta₂C is indexed in P-3m1, with a = 3.103 Å, c = 4.933 Å, as DFT relaxed it. It started from the Crystallography Open Database's entry 8101059, which PET-MAD relaxed first."], "structure_relaxed_by_PET_MAD": {"cell_angstrom": [[-3.103, -5.374, 0.0], [17.066, -13.436, 0.0], [0.0, 0.0, 30.722]], "elements": ["Ta", "Ta", "Ta", "Ta", "Ta", "Ta", "Ta", "Ta", "Ta", "Ta", "Ta", "Ta", "Ta", "Ta", "Ta", "Ta", "C", "C", "C", "C", "C", "C", "C", "C", "C", "C", "C", "C", "C", "C", "C", "C", "Ta", "Ta", "Ta", "Ta", "Ta", "Ta", "Ta", "Ta", "Ta", "Ta", "Ta", "Ta", "Ta", "Ta", "Ta", "Ta", "Ta", "Ta", "Ta", "Ta", "Ta", "Ta", "Ta", "Ta", "Ta", "Ta", "Ta", "Ta", "Ta", "Ta", "Ta", "Ta", "C", "C", "C", "C", "C", "C", "C", "C", "C", "C", "C", "C", "C", "C", "C", "C", "Ta", "Ta", "Ta", "Ta", "Ta", "Ta", "Ta", "Ta", "Ta", "Ta", "Ta", "Ta", "Ta", "Ta", "Ta", "Ta", "Sr", "Sr", "Sr", "Sr", "Sr", "Sr", "Sr", "Sr", "Sr", "Sr", "Sr", "Sr", "Sr", "Sr", "Sr", "Sr", "Sr", "Sr", "Sr", "Sr", "Sr", "Sr", "Sr", "Sr", "Sr", "Sr", "Sr", "Sr"], "positions_angstrom": [[10.861, -15.228, 5.5], [12.413, -12.541, 5.5], [9.31, -12.541, 5.5], [6.207, -12.541, 5.5], [10.861, -9.854, 5.5], [7.758, -9.854, 5.5], [4.656, -9.854, 5.5], [6.207, -7.166, 5.5], [3.104, -7.166, 5.5], [0.001, -7.166, 5.5], [4.656, -4.479, 5.5], [1.553, -4.479, 5.5], [-1.55, -4.479, 5.5], [0.001, -1.792, 5.5], [13.964, -15.228, 5.5], [15.516, -12.541, 5.5], [12.412, -16.123, 6.71], [13.963, -13.436, 6.71], [10.861, -13.436, 6.71], [7.758, -13.436, 6.71], [12.412, -10.749, 6.71], [9.309, -10.749, 6.71], [6.206, -10.749, 6.71], [7.758, -8.062, 6.71], [4.655, -8.062, 6.71], [1.552, -8.062, 6.71], [6.206, -5.375, 6.71], [3.104, -5.375, 6.71], [0.001, -5.375, 6.71], [1.552, -2.688, 6.71], [-1.551, -2.688, 6.71], [-3.102, -5.375, 6.71], [9.308, -14.331, 7.956], [10.86, -11.644, 7.956], [7.757, -11.644, 7.956], [7.757, -6.27, 7.956], [9.308, -8.957, 7.956], [6.206, -8.957, 7.956], [3.103, -8.957, 7.956], [4.654, -6.27, 7.956], [1.551, -6.27, 7.956], [-1.551, -6.27, 7.956], [3.103, -3.583, 7.956], [0.0, -3.583, 7.956], [13.963, -17.018, 7.956], [15.514, -14.331, 7.956], [12.411, -14.331, 7.956], [13.963, -11.644, 7.956], [10.854, -15.241, 10.395], [12.422, -12.527, 10.396], [9.316, -12.543, 10.386], [6.204, -12.548, 10.409], [10.856, -9.85, 10.409], [7.764, -9.846, 10.409], [4.658, -9.854, 10.405], [6.203, -7.164, 10.406], [3.102, -7.168, 10.411], [-0.001, -7.164, 10.413], [4.657, -4.476, 10.411], [1.554, -4.48, 10.394], [-1.555, -4.49, 10.405], [0.009, -1.781, 10.405], [13.968, -15.23, 10.377], [15.509, -12.536, 10.409], [12.411, -16.136, 11.629], [13.977, -13.428, 11.629], [10.856, -13.432, 11.622], [7.766, -13.451, 11.641], [12.416, -10.75, 11.65], [9.329, -10.747, 11.642], [6.211, -10.75, 11.643], [7.76, -8.062, 11.654], [4.663, -8.063, 11.657], [1.555, -8.063, 11.656], [6.212, -5.379, 11.657], [3.1, -5.372, 11.649], [-0.001, -5.38, 11.644], [1.558, -2.682, 11.645], [15.5, -16.114, 11.627], [17.064, -13.434, 11.65], [9.324, -14.338, 12.866], [10.874, -11.655, 12.868], [7.784, -11.66, 12.801], [7.773, -6.281, 12.87], [9.316, -8.963, 12.931], [6.223, -8.966, 12.871], [3.119, -8.967, 12.871], [4.641, -6.264, 12.874], [1.542, -6.263, 12.87], [-1.553, -6.27, 12.926], [3.093, -3.579, 12.87], [-0.02, -3.572, 12.798], [13.96, -17.015, 12.869], [15.51, -14.332, 12.87], [12.414, -14.333, 12.76], [13.967, -11.648, 12.942], [6.001, -7.044, 15.864], [1.754, -8.171, 15.894], [0.675, -3.971, 15.814], [11.25, -10.077, 15.901], [7.075, -11.252, 15.827], [16.684, -13.212, 15.935], [12.419, -14.338, 15.753], [4.434, -9.723, 19.127], [3.318, -5.497, 19.125], [2.226, -1.276, 19.147], [9.743, -12.783, 19.126], [8.635, -8.562, 19.134], [15.067, -15.855, 19.138], [13.952, -11.631, 19.129], [5.982, -7.026, 22.189], [1.771, -8.178, 22.189], [0.663, -3.955, 22.189], [11.301, -10.097, 22.189], [7.09, -11.249, 22.189], [16.62, -13.168, 22.189], [12.409, -14.32, 22.189], [4.43, -9.713, 25.222], [3.322, -5.491, 25.222], [2.214, -1.268, 25.222], [9.75, -12.784, 25.222], [8.641, -8.562, 25.222], [15.069, -15.855, 25.222], [13.96, -11.633, 25.222]]}, "structure_relaxed_by_DFT": {"cell_angstrom": [[-3.103, -5.374, 0.0], [17.066, -13.436, 0.0], [0.0, 0.0, 30.722]], "elements": ["Ta", "Ta", "Ta", "Ta", "Ta", "Ta", "Ta", "Ta", "Ta", "Ta", "Ta", "Ta", "Ta", "Ta", "Ta", "Ta", "C", "C", "C", "C", "C", "C", "C", "C", "C", "C", "C", "C", "C", "C", "C", "C", "Ta", "Ta", "Ta", "Ta", "Ta", "Ta", "Ta", "Ta", "Ta", "Ta", "Ta", "Ta", "Ta", "Ta", "Ta", "Ta", "Ta", "Ta", "Ta", "Ta", "Ta", "Ta", "Ta", "Ta", "Ta", "Ta", "Ta", "Ta", "Ta", "Ta", "Ta", "Ta", "C", "C", "C", "C", "C", "C", "C", "C", "C", "C", "C", "C", "C", "C", "C", "C", "Ta", "Ta", "Ta", "Ta", "Ta", "Ta", "Ta", "Ta", "Ta", "Ta", "Ta", "Ta", "Ta", "Ta", "Ta", "Ta", "Sr", "Sr", "Sr", "Sr", "Sr", "Sr", "Sr", "Sr", "Sr", "Sr", "Sr", "Sr", "Sr", "Sr", "Sr", "Sr", "Sr", "Sr", "Sr", "Sr", "Sr", "Sr", "Sr", "Sr", "Sr", "Sr", "Sr", "Sr"], "positions_angstrom": [[10.861, -15.228, 5.5], [12.413, -12.541, 5.5], [9.31, -12.541, 5.5], [6.207, -12.541, 5.5], [10.861, -9.854, 5.5], [7.758, -9.854, 5.5], [4.656, -9.854, 5.5], [6.207, -7.166, 5.5], [3.104, -7.166, 5.5], [0.001, -7.166, 5.5], [4.656, -4.479, 5.5], [1.553, -4.479, 5.5], [-1.55, -4.479, 5.5], [0.001, -1.792, 5.5], [13.964, -15.228, 5.5], [15.516, -12.541, 5.5], [12.412, -16.123, 6.71], [13.963, -13.436, 6.71], [10.861, -13.436, 6.71], [7.758, -13.436, 6.71], [12.412, -10.749, 6.71], [9.309, -10.749, 6.71], [6.206, -10.749, 6.71], [7.758, -8.062, 6.71], [4.655, -8.062, 6.71], [1.552, -8.062, 6.71], [6.206, -5.375, 6.71], [3.104, -5.375, 6.71], [0.001, -5.375, 6.71], [1.552, -2.688, 6.71], [-1.551, -2.688, 6.71], [-3.102, -5.375, 6.71], [9.308, -14.331, 7.956], [10.86, -11.644, 7.956], [7.757, -11.644, 7.956], [7.757, -6.27, 7.956], [9.308, -8.957, 7.956], [6.206, -8.957, 7.956], [3.103, -8.957, 7.956], [4.654, -6.27, 7.956], [1.551, -6.27, 7.956], [-1.551, -6.27, 7.956], [3.103, -3.583, 7.956], [0.0, -3.583, 7.956], [13.963, -17.018, 7.956], [15.514, -14.331, 7.956], [12.411, -14.331, 7.956], [13.963, -11.644, 7.956], [10.86, -15.238, 10.419], [12.421, -12.534, 10.419], [9.311, -12.541, 10.413], [6.206, -12.551, 10.425], [10.868, -9.858, 10.432], [7.766, -9.849, 10.426], [4.658, -9.855, 10.419], [6.212, -7.17, 10.436], [3.107, -7.166, 10.429], [0.004, -7.168, 10.426], [4.657, -4.483, 10.428], [1.555, -4.481, 10.43], [-1.55, -4.485, 10.425], [0.007, -1.79, 10.424], [13.966, -15.229, 10.415], [15.522, -12.544, 10.424], [12.406, -16.137, 11.655], [13.973, -13.423, 11.655], [10.856, -13.433, 11.638], [7.758, -13.45, 11.664], [12.416, -10.751, 11.677], [9.321, -10.742, 11.665], [6.21, -10.751, 11.647], [7.758, -8.062, 11.683], [4.662, -8.062, 11.667], [1.558, -8.065, 11.659], [6.21, -5.38, 11.666], [3.096, -5.37, 11.674], [-0.001, -5.382, 11.665], [1.558, -2.682, 11.664], [15.505, -16.117, 11.654], [17.07, -13.438, 11.666], [9.324, -14.326, 12.895], [10.864, -11.658, 12.895], [7.77, -11.652, 12.848], [7.771, -6.264, 12.905], [9.311, -8.957, 12.936], [6.207, -8.97, 12.907], [3.116, -8.965, 12.889], [4.646, -6.263, 12.898], [1.545, -6.273, 12.907], [-1.55, -6.271, 12.925], [3.103, -3.575, 12.905], [-0.013, -3.574, 12.852], [13.956, -17.011, 12.892], [15.505, -14.328, 12.891], [12.411, -14.33, 12.823], [13.967, -11.645, 12.945], [5.973, -7.022, 15.926], [1.811, -8.205, 15.933], [0.713, -3.986, 15.92], [11.228, -10.059, 15.908], [7.077, -11.248, 15.907], [16.674, -13.206, 15.918], [12.423, -14.332, 15.875], [4.439, -9.719, 19.139], [3.326, -5.495, 19.133], [2.233, -1.28, 19.131], [9.749, -12.786, 19.124], [8.632, -8.557, 19.138], [15.075, -15.862, 19.118], [13.958, -11.634, 19.109], [5.982, -7.028, 22.144], [1.771, -8.18, 22.144], [0.663, -3.957, 22.144], [11.301, -10.099, 22.144], [7.09, -11.251, 22.144], [16.62, -13.17, 22.144], [12.409, -14.322, 22.144], [4.431, -9.715, 25.177], [3.323, -5.493, 25.177], [2.214, -1.27, 25.177], [9.75, -12.786, 25.177], [8.642, -8.564, 25.177], [15.069, -15.857, 25.177], [13.961, -11.635, 25.177]]}, "work_of_adhesion_is_capped": "The calculated work to part is larger than the metal's own work of cohesion, so the work of adhesion is the latter. The work to part is the interface's, and a margin of under about 0.1 J/m² doesn't settle which would break first.", "run_times": ["search of a film's placings with PET-MAD (124 atoms): 87 s on 16 vCPUs (AMD EPYC).", "r²SCAN+rVV10 relaxation of a slab, 5 runs (28 to 124 atoms): 36 to 460 s each on 16 vCPUs (AMD EPYC, Intel Xeon)."]}